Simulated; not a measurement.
{"material": "amorphous C₇₅B₂₅ at 3.028 g/cm³", "nominal_atomic_percent": {"B": 25.0, "C": 75.0}, "how_its_cells_were_made": "Learned potentials (NEPs) cooled 6 melts of about 100 atoms (starting temperature 4900 to 5100 K) at 11 to 180 K/ps, at the stated density. Of several coolings of each, the amorphous one of lowest energy was annealed by the learned potential PET-MAD. The amorphous ones were 6 from NEP89. VASP, in r²SCAN+rVV10 without spin, then relaxed each glass's atoms at 0 K. Springs hindered gas molecules from forming while it was hot. The density is an input. So fast a quench leaves far more dangling bonds than a real film has, and the composition may really crystallise or unmix.", "cell": "Number 2 of 6. One cell's values scatter about the glass's.", "atoms_in_the_cell": {"B": 26, "C": 77}, "structure": {"method": "A learned potential's quench, last relaxed in r²SCAN+rVV10 by our DFT code.", "cubic_cell_side_angstrom": 8.712, "positions_angstrom": {"B": [[3.72, 6.66, 0.95], [8.7, 5.06, 4.43], [1.58, 0.66, 0.57], [5.61, 3.53, 7.51], [2.52, 2.88, 4.33], [6.45, 2.0, 0.65], [2.98, 0.43, 5.12], [0.53, 2.39, 7.66], [0.81, 3.69, 2.47], [1.09, 0.61, 3.91], [6.76, 0.58, 4.94], [3.93, 7.34, 3.44], [5.76, 5.49, 5.24], [2.03, 3.04, 1.19], [0.03, 6.18, 7.03], [2.02, 6.92, 0.09], [2.83, 1.73, 7.81], [2.24, 5.13, 0.04], [6.1, 0.25, 2.56], [7.59, 1.46, 7.44], [0.68, 3.58, 5.26], [0.89, 7.46, 1.62], [4.76, 6.04, 7.4], [1.44, 4.31, 3.9], [1.73, 5.99, 7.13], [4.5, 1.05, 6.51]], "C": [[6.39, 0.5, 1.04], [2.37, 6.97, 3.24], [7.09, 1.84, 5.95], [4.67, 2.33, 5.51], [4.37, 5.42, 4.66], [7.51, 8.59, 7.78], [7.06, 4.03, 7.97], [3.17, 5.92, 5.0], [8.55, 6.36, 1.92], [7.52, 2.85, 1.32], [3.24, 2.88, 5.83], [1.79, 8.28, 8.06], [4.76, 0.99, 3.23], [5.39, 8.7, 0.16], [1.2, 4.45, 1.05], [6.34, 4.72, 2.89], [3.44, 2.72, 2.0], [6.47, 6.84, 5.01], [1.93, 4.44, 7.26], [4.91, 2.47, 3.93], [8.07, 4.7, 6.97], [5.64, 8.18, 5.12], [7.28, 4.31, 1.63], [7.87, 7.32, 5.46], [5.04, 8.3, 6.48], [2.95, 0.23, 1.43], [0.49, 1.4, 5.11], [3.93, 4.77, 3.37], [2.44, 7.43, 1.73], [4.34, 4.56, 7.41], [6.51, 4.79, 0.48], [5.06, 2.49, 8.66], [3.98, 0.09, 0.27], [1.08, 8.43, 6.71], [2.01, 7.94, 5.56], [1.69, 2.18, 8.71], [8.65, 0.96, 2.62], [6.22, 7.26, 2.44], [7.51, 2.45, 3.66], [3.26, 7.84, 8.11], [2.53, 1.53, 6.3], [2.5, 5.5, 3.7], [6.66, 6.19, 0.27], [0.24, 0.16, 1.38], [7.31, 7.03, 1.26], [6.28, 3.41, 3.81], [0.69, 3.78, 6.83], [5.89, 2.93, 6.1], [2.43, 1.37, 3.73], [7.32, 0.9, 3.46], [3.9, 5.16, 0.14], [3.16, 3.98, 6.78], [6.02, 8.12, 7.65], [8.45, 2.48, 2.43], [8.69, 4.92, 1.53], [6.41, 4.01, 5.21], [3.72, 3.32, 3.38], [3.92, 7.26, 6.91], [4.3, 1.41, 8.06], [4.39, 8.59, 4.23], [4.81, 6.71, 2.23], [8.2, 2.4, 4.98], [8.39, 7.75, 6.82], [4.93, 4.52, 1.04], [8.22, 6.22, 3.41], [4.51, 3.13, 1.06], [4.95, 5.17, 2.36], [3.38, 1.22, 2.5], [0.98, 1.23, 6.45], [6.76, 6.27, 3.49], [7.65, 8.44, 0.64], [6.0, 6.68, 7.94], [2.75, 6.76, 6.1], [0.07, 7.08, 4.43], [7.72, 2.72, 8.46], [7.69, 4.54, 5.54], [1.35, 7.7, 4.23]]}}, "density": {"method": "It's an input.", "g_per_cm3": 3.03}, "pressure": {"method": "The static pressure at that density, in r²SCAN+rVV10 by our DFT code.", "known_error": "It was within 1.5 GPa of VASP's in 19 films. It depends on the quench, and isn't a prediction of a deposited film's stress.", "gpa": 9.2}, "thermal_conductivity": {"method": "Calculated by the harmonic theory of Allen and Feldman, in r²SCAN+rVV10 without spin, by our plane-wave PAW DFT code. That relaxed the cell's atoms again at its volume, to 0.003 eV/Å, and found its force constants by perturbation theory, at 500 eV and the k-point (¼, ¼, ¼). They were interpolated to 4×4×4 wavevectors. The long-ranged forces of the Born charges are left out in this cell, and the levels there are smeared by 0.05 eV. A mode's diffusivity sums its couplings to the others by the heat flux, and we gave that sum's delta function a Gaussian's standard deviation of 2.7 meV, which is four spacings of the lower half of the modes. The modes have Bose–Einstein statistics, and the structure is frozen at every temperature. Anharmonicity, the long free paths of sound waves, any electrons' heat and a film's interfaces are left out.", "known_error": "It failed its check, and can read far too low. For 17 films of silicon nitride, silicon and carbon at room temperature, it gave a median 0.7 of the measured value, and 0.4 to 1.0 for eight in ten. It told them apart no better than one constant does. Hydrogenated silicon came out at a third of the measured value, and a bulk diamond-like carbon at under a tenth. Three carbon films read 0.8 to 1.5 at room temperature, and 0.4 to 0.9 at 100 K.", "cautions": ["Some of these results are doubtful; see the notes after them."], "at_300_k_w_per_m_k": 2.1, "along_x_y_and_z_at_300_k_w_per_m_k": [2.16, 2.05, 2.09], "by_temperature_w_per_m_k": {"100 K": 0.451, "150 K": 0.888, "200 K": 1.34, "250 K": 1.75, "300 K": 2.1, "400 K": 2.61, "500 K": 2.94, "600 K": 3.15}, "notes_on_the_results": {"cautions": ["In this cell, halving or doubling the Gaussian changes the value at 300 K by 12%.", "In this cell, halving or doubling the Gaussian changes the value at 100 K by 40%.", "Its response to a field was very uneven, or off by over 10% by the program's estimate, so it was run again without the field."]}}, "run_times": ["r²SCAN+rVV10 relaxation, perturbation theory with a field and Allen–Feldman sums in our DFT code (103 atoms): 395 s on 16 vCPUs (AMD EPYC).", "r²SCAN+rVV10 relaxation, perturbation theory and Allen–Feldman sums in our DFT code (103 atoms): 260 s on 16 vCPUs (AMD EPYC)."]}